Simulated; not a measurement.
{"formula": "PrBi", "space_group": "P4/mmm", "property": "plasma frequency and Fermi velocity", "method": {"name": "r²SCAN+rVV10", "program": "Our DFT code and BoltzTraP2 26.3.1", "known_error": "In our tests on 28 metals, its plasma frequencies missed the measured ones by 13% in the median and were mostly too high, most of all in the magnets Fe and FeSn, at 1.7 and 2.6 times the measured."}, "notes": ["BoltzTraP2 interpolated the bands from 14256 irreducible k-points. The sums over the Fermi surface are at 300 K, without spin–orbit coupling. The plasma frequency is Drude's, unscreened. All electrons are taken to have one mean free path λ, which isn't calculated. Correlations that make electrons heavier are left out.", "The remaining notes are on the crystal's structure and ground state.", "Pr is calculated as trivalent, with its 4f electrons held in the core, so their moment and levels are left out. Its PAW file is pslibrary's, regenerated with an added f projector that was set by agreement with VASP.", "The ground state's values with spin–orbit coupling are our DFT code's without it, plus the changes that VASP finds in r²SCAN, since our DFT code can't add it with our PAW files that hold 4f electrons in the core."], "values": {"plasma_frequency_eV": 3.82, "rms_fermi_velocity_1e5_m_per_s": 7.72, "resistivity_times_mean_free_path_1e-16_ohm_m2": 28.5, "lowest_plasma_frequency_eV": 2.52, "highest_plasma_frequency_eV": 5.57, "resistivity_times_mean_free_path_along_best_axis_1e-16_ohm_m2": 15.3, "resistivity_times_mean_free_path_along_worst_axis_1e-16_ohm_m2": 50.0}, "structure": {"cell": {"a": 4.23, "c": 3.459}, "sites": [["Pr", "1a", 0, 0, 0], ["Bi", "1d", 0.5, 0.5, 0.5]], "relaxed_in": "r²SCAN+rVV10", "starting_structure": "a calculated one from the Open Quantum Materials Database"}, "ground_state": {"method": "r²SCAN+rVV10", "program": "our DFT code", "energy_above_hull_meV_per_atom": 258, "magnetic_order_without_4f_moments": "none"}, "notes_on_the_results": {"notes": ["The plasma frequency is 2.52 eV in the ab plane and 5.57 along c, with a root mean square of 3.82. On their own k-mesh, these sums have 0.29 states per eV and atom at the Fermi level.", "The resistivity times λ is 50.0 × 10⁻¹⁶ Ω m² in the ab plane and 15.3 along c, with a harmonic mean of 28.5.", "The remaining notes are on the crystal's structure and ground state.", "The crystal lies 258 meV per atom above another structure of this formula, a measured one (COD 9008699) in space group Fm-3m."]}, "run_times": {"this_property": ["Our DFT code, r²SCAN+rVV10 single point with band energies, 8 runs (2 atoms, 686 k-points): from 7 s (bands at 120 k-points) to 11 s (bands at 320 k-points) on 4 vCPUs (AMD EPYC), summing to 70 s.", "Our DFT code, r²SCAN+rVV10 single point with band energies, 5 runs (2 atoms, 686 k-points): from 10 s (bands at 5,168 k-points) to 18 s (bands at 4,752 k-points) on 16 vCPUs (AMD EPYC), summing to 66 s.", "BoltzTraP2, band interpolation and Boltzmann transport, 4 runs (2 atoms, 2 bands): from 6 s (120 irreducible k-points) to 34 s (1,950 irreducible k-points) on 4 vCPUs (AMD EPYC), summing to 55 s.", "BoltzTraP2, band interpolation and Boltzmann transport, 2 runs (2 atoms, 2 bands): 2.7 min (5,168 irreducible k-points) and 20 min (14,256 irreducible k-points) on 32 vCPUs.", "Together these used 13 vCPU-hours."]}}